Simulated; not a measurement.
{"formula": "Sb2Te3", "space_group": "Fdd2", "property": "plasma frequency and Fermi velocity", "method": {"name": "r²SCAN+rVV10", "program": "The DFT code and BoltzTraP2 26.3.1", "known_error": "In our tests on 28 metals, its plasma frequencies missed the measured ones by 13% in the median and were mostly too high, most of all in the magnets Fe and FeSn, at 1.7 and 2.6 times the measured."}, "notes": ["BoltzTraP2 interpolated the bands from 5595 irreducible k-points. The sums over the Fermi surface are at 300 K, without spin–orbit coupling. The plasma frequency is Drude's, unscreened. All electrons are taken to have one mean free path λ, which isn't calculated. Correlations that make electrons heavier are left out."], "caution": "Some of these results are doubtful; see the notes after them.", "structure": {"cell": {"a": 13.373, "b": 13.768, "c": 7.26}, "sites": [["Sb", "16b", 0.0547, 0.1264, 0], ["Te", "8a", 0, 0, 0.6587], ["Te", "16b", 0.1051, 0.2001, 0.3895]], "relaxed_in": "r²SCAN+rVV10", "starting_structure": "a calculated one from the Alexandria database"}, "values": {"plasma_frequency_eV": 0.4, "rms_fermi_velocity_1e5_m_per_s": 3.08, "resistivity_times_mean_free_path_1e-16_ohm_m2": null, "lowest_plasma_frequency_eV": 0.14, "highest_plasma_frequency_eV": 0.53, "resistivity_times_mean_free_path_along_best_axis_1e-16_ohm_m2": 637, "resistivity_times_mean_free_path_along_worst_axis_1e-16_ohm_m2": null}, "ground_state": {"method": "r²SCAN+rVV10", "program": "dft", "energy_above_hull_meV_per_atom": 92, "magnetic_order": "none"}, "notes_on_the_results": {"notes": ["The plasma frequency is 0.53 eV along a, 0.44 along b and 0.14 along c, with a root mean square of 0.40. On their own k-mesh, these sums have 0.022 states per eV and atom at the Fermi level.", "The resistivity times λ is 637 × 10⁻¹⁶ Ω m² along a, 940 along b and 5700 along c, with a harmonic mean of 1100. A product of over 999 isn't given as a value, since it is only rough, and the k-mesh's noise can make it far too low.", "A plasma frequency under 0.2 eV may be mostly the k-mesh's noise.", "In this method it has few carriers, whose number rests on a slight overlap of the bands, so these figures are only rough.", "The remaining notes are on the crystal's structure and ground state.", "The crystal lies 92 meV per atom above another structure of this formula, a measured one (COD 9007590) in space group R-3m, whose strongest bonds, judged by their lengths, form layers.", "The ground state's bands, in r²SCAN+rVV10, touch or overlap only slightly, and that functional can close a real gap.", "Spin–orbit coupling takes the ground state's density of states at the Fermi level from 0.04 to 0.07 per eV per atom."]}, "run_times": {"this_property": ["r²SCAN+rVV10 single point with band energies, 14 runs (10 atoms, 96 k-points): from 12 s (bands at 51 k-points) to 2.2 min (bands at 1,865 k-points) on 16 vCPUs (AMD EPYC), summing to 14 min.", "BoltzTraP2, band interpolation and Boltzmann transport, 5 runs (10 atoms): from 2 s (6 bands, 51 irreducible k-points) to 18 s (5 bands, 1,984 irreducible k-points) on 4 vCPUs (Intel Xeon), summing to 31 s.", "BoltzTraP2, band interpolation and Boltzmann transport (10 atoms, 6 bands, 5,595 irreducible k-points): 2.2 min on 32 vCPUs (AMD EPYC).", "Together these used 5.0 vCPU-hours."]}}